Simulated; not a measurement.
{"formula": "Ba2CaSnTe4", "space_group": "P2/m", "property": "Seebeck coefficient against doping and temperature", "of": {"carriers": "electrons"}, "method": {"name": "Boltzmann equation at a constant relaxation time, on r²SCAN's bands with spin–orbit coupling and without rVV10", "program": "The DFT code and BoltzTraP2 26.3.1", "known_error": "In our only tests with gaps over 1 eV in r²SCAN, on three oxides and TiCoSb, whose gaps reach 2.2 eV, it fell short of all 14 measured coefficients, typically by a third."}, "notes": ["BoltzTraP2 interpolated the bands from 498 k-points that symmetry leaves distinct, and misses further points near the edges by about 2 meV.", "Each mass is that of one parabolic band with as many electrons and the same conductivity or Seebeck coefficient.", "The values without an axis are for grains of all orientations side by side. In so low a symmetry the axes are the conductivity's principal ones, which are found anew at each doping and temperature.", "While one sign of carrier conducts, the coefficient depends on how the relaxation time changes with energy, and not on its length. The second set of values has scattering in proportion to the density of states, which in doped crystals missed measurements by more, nearly always falling short, and sometimes had the wrong sign.", "The highest power factor is sought among the dopings of 10¹⁷ to 10²¹ per cm³ that give the coefficient the carriers' own sign, and leave the Fermi level within 0.5 eV of the gap.", "Doping only moves the Fermi level in the static crystal's bands, which is crude at 10²¹ per cm³. Phonon drag and polarons are left out, and whether the crystal can be so doped or so heated isn't calculated.", "The remaining notes are on the crystal's structure and ground state.", "The gap in r²SCAN+rVV10 is typically 20 to 30% too narrow, by our tests."], "caution": "Some of these results are doubtful; see the notes after them.", "values": {"net_doping_per_cm3": [1e+18, 1e+19, 1e+20, 1e+21], "seebeck_coefficient_microvolt_per_K": {"300 K": [-494, -300, -128, -37], "600 K": [-591, -394, -205, -71], "900 K": [-648, -450, -258, -101]}, "seebeck_coefficient_with_scattering_by_density_of_states_microvolt_per_K": {"300 K": [-420, -234, -90, -6], "600 K": [-529, -334, -154, -23], "900 K": [-584, -387, -197, -42]}, "seebeck_coefficient_by_axis_microvolt_per_K": {"best conducting": {"300 K": [-488, -295, -126, -46], "600 K": [-591, -394, -208, -84], "900 K": [-656, -458, -267, -114]}, "second": {"300 K": [-488, -294, -126, -34], "600 K": [-585, -388, -200, -67], "900 K": [-639, -441, -248, -98]}, "third": {"300 K": [-510, -313, -131, -28], "600 K": [-596, -399, -208, -58], "900 K": [-650, -452, -258, -87]}}, "conductivity_over_relaxation_time_1e18_per_ohm_m_s": {"300 K": [0.066, 0.66, 6.5, 59], "600 K": [0.064, 0.64, 6.4, 57], "900 K": [0.062, 0.62, 6.1, 55]}, "conductivity_over_relaxation_time_by_axis_1e18_per_ohm_m_s": {"best conducting": {"300 K": [0.071, 0.71, 6.8, 67], "600 K": [0.068, 0.68, 6.7, 67], "900 K": [0.067, 0.67, 6.7, 65]}, "second": {"300 K": [0.07, 0.7, 6.7, 56], "600 K": [0.066, 0.66, 6.5, 54], "900 K": [0.062, 0.61, 6.0, 51]}, "third": {"300 K": [0.055, 0.56, 6.0, 55], "600 K": [0.059, 0.59, 5.9, 52], "900 K": [0.058, 0.58, 5.7, 48]}}, "undoped_seebeck_coefficient_microvolt_per_K": {"900 K": -668}, "undoped_seebeck_coefficient_with_scattering_by_density_of_states_microvolt_per_K": {"900 K": -849}, "undoped_seebeck_coefficient_by_axis_microvolt_per_K": {"best conducting": {"900 K": -649}, "second": {"900 K": -592}, "third": {"900 K": -776}}, "undoped_conductivity_over_relaxation_time_1e18_per_ohm_m_s": {"900 K": 0.00039}, "undoped_conductivity_over_relaxation_time_by_axis_1e18_per_ohm_m_s": {"best conducting": {"900 K": 0.00043}, "second": {"900 K": 0.0004}, "third": {"900 K": 0.00035}}, "undoped_carriers_of_each_sign_per_cm3": {"900 K": 5200000000000000.0}, "fermi_level_above_the_conduction_band_bottom_eV": {"300 K": [-0.07, -0.01, 0.08, 0.33], "600 K": [-0.21, -0.09, 0.05, 0.31], "900 K": [-0.38, -0.2, 0.0, 0.29]}, "conductivity_mass_in_electron_masses": {"300 K": [0.43, 0.43, 0.43, 0.47], "600 K": [0.44, 0.44, 0.44, 0.49], "900 K": [0.45, 0.45, 0.46, 0.52]}, "seebeck_mass_in_electron_masses": {"300 K": [1.0, 1.0, 1.1, 1.2], "600 K": [1.1, 1.1, 1.1, 1.2], "900 K": [1.1, 1.1, 1.1, 1.2]}, "highest_power_factor_over_relaxation_time_1e10_W_per_m_K2_s": {"300 K": 11, "600 K": 31, "900 K": 58}, "doping_at_that_power_factor_per_cm3": {"300 K": 1e+20, "600 K": 4e+20, "900 K": 6e+20}, "seebeck_coefficient_at_that_power_factor_microvolt_per_K": {"300 K": -125, "600 K": -119, "900 K": -129}, "gap_of_these_bands_eV": 1.66}, "structure": {"cell": {"a": 8.196, "b": 4.719, "c": 8.21, "beta": 109.31}, "sites": [["Ba", "1a", 0, 0, 0], ["Ba", "1f", 0, 0.5, 0.5], ["Ca", "1e", 0.5, 0.5, 0], ["Sn", "1g", 0.5, 0, 0.5], ["Te", "2m", 0.2755, 0, 0.7593], ["Te", "2n", 0.2747, 0.5, 0.2568]], "relaxed_in": "r²SCAN+rVV10", "starting_structure": "a calculated one from the Alexandria database"}, "ground_state": {"method": "r²SCAN+rVV10", "program": "dft", "energy_above_hull_meV_per_atom": 48, "magnetic_order": "none"}, "notes_on_the_results": {"notes": ["The bands have a gap of 1.66 eV, against a gap of 1.73 eV without spin–orbit coupling.", "Within 0.3 eV of their bottom, the conduction bands have minima at Γ (one valley), at the zone-boundary point k = (0.5, 0.5, −0.5) (one valley, shared by 2 bands, 0.01 eV higher) and at the zone-boundary point k = (0.5, 0, 0) (one valley, 0.23 eV higher). Here k is in the reciprocal axes of the conventional cell. Valleys with a barrier of under 15 meV between them count as one.", "The undoped values hang on the gap, and the coefficient above all on the assumption that electrons and holes have the same relaxation time. At 900 K they hold only for a perfect crystal, since a real one's defects can outnumber so few carriers. At 900 K the coefficient can be tens of μV/K off, since the sums count no state over 18 kT from the Fermi level. At 300 and 600 K the gap is too wide for the sums to give them."]}, "run_times": {"this_property": ["r²SCAN single point, 2 runs (8 atoms): 11 s (32 k-points) and 21 s (120 k-points) on 4 vCPUs (AMD EPYC).", "r²SCAN single point with band energies, 2 runs (8 atoms, 32 k-points): 20 s (bands at 57 k-points) and 28 s (bands at 89 k-points) on 4 vCPUs (AMD EPYC).", "r²SCAN+SOC single point with band energies, 3 runs (8 atoms, 32 k-points): from 40 s (bands at 40 k-points) to 1.9 min (bands at 254 k-points) on 16 vCPUs (Intel Xeon), summing to 3.9 min.", "BoltzTraP2, band interpolation and Boltzmann transport (8 atoms, 10 bands, 498 irreducible k-points): 4 s on 4 vCPUs (AMD EPYC).", "BoltzTraP2, band interpolation and search for valleys (8 atoms, 10 bands, 498 irreducible k-points): 3 s on 4 vCPUs (AMD EPYC).", "Together these used 68 vCPU-minutes."]}}